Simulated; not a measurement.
{"formula": "K2GeF6", "space_group": "P-3m1", "property": "point defect", "of": {"defect": "interstitial H"}, "method": {"name": "r²SCAN supercell at one k-point, searched from several starting structures in PBEsol, relaxed in VASP, given its energies by single points in our DFT code, corrected for its size, and set against HSE06's band edges", "program": "VASP 6.6.1 for the supercells' structures, with our DFT code for their energies, our DFT code for the band edges and the permittivity, and pydefect 0.10.1 for the correction", "known_error": "Hydrogen's levels were 0.07 eV from measured ones on average in eight semiconductors, though in wide gaps it came out deep where a shallow state is also seen; formation energies were 0.5 eV off for Schottky and Frenkel pairs, nearly all in halides, and a like calculation of neutral oxygen vacancies was 0.8 eV off. All those tests but the oxygen vacancies' had VASP's energies for the supercells, and not our DFT code's. The cells weren't relaxed again in our DFT code, which would usually change the energies only slightly."}, "notes": ["Charges from +1 to −1 were calculated, in a supercell of 54 atoms whose images lie 9.7 Å apart. There, at one mean-value k-point, away from Γ, VASP relaxed ten defect structures with PBEsol, and then, with r²SCAN, the best at each charge that the defect held. A relaxation stops, often at its first step in the second functional, once it is predicted to gain under 4 meV more in the first or 8 meV in the second, and that gain is counted. One that runs out of steps may have up to 50 meV left. The size correction (after Kumagai and Oba) uses a static permittivity of 5.7 to 7.5 by axis.", "Only its likeliest places were calculated, so a lower one may have been missed. Only the nearest neighbours are listed, so longer bonds may be left out. HSE06 often makes so wide a gap too narrow, by a few tenths of an eV or, in the widest, by over 2 eV, so levels may lie further from one edge or both than is given, and one just inside the true gap may be missed. The edges' error also passes into the formation energies of charged states, and of those with a shallow or localised carrier.", "The remaining notes are on the crystal's structure and ground state.", "The gap of a halide in r²SCAN is typically 25 to 35% too narrow, by our tests."], "values": {"host_band_gap_eV": 8.74, "stable_charges": [1, -1], "transition_levels": [{"charges": "+1/-1", "above_valence_band_eV": 6.26, "below_conduction_band_eV": 2.48}], "formation_energy_with_fermi_level_at_valence_band_top_eV": {"+1": -3.52, "0": 3.29, "-1": 9.0}, "formation_energy_with_fermi_level_in_mid_gap_eV": 0.85, "growth_for_these_energies": {"favours_the_defect": "most", "chemical_potentials_from_elements_at_0_K_eV": {"H": -0.71}, "in_equilibrium_with": ["H₂ gas at 1000 K and 1 bar"]}}, "structure": {"cell": {"a": 5.61, "c": 4.614}, "sites": [["K", "2d", "1/3", "2/3", 0.2991], ["Ge", "1a", 0, 0, 0], ["F", "6i", 0.1539, 0.8461, 0.7805]], "relaxed_in": "r²SCAN", "starting_structure": "a measured one from the Crystallography Open Database"}, "ground_state": {"method": "r²SCAN", "program": "our DFT code", "energy_above_hull_meV_per_atom": 0, "magnetic_order": "none"}, "notes_on_the_results": {"notes": ["Aligned by the mean electrostatic potential, HSE06's valence-band top lies 1.13 eV below r²SCAN's, and its conduction-band bottom 0.37 eV above r²SCAN's, whose gap is 7.24 eV with the supercell's settings. Unless it is said below, a deep level stays put while those edges move, so its depth changes by that edge's shift.", "The formation energies and levels are from single points in our DFT code with r²SCAN, at the same k-point, on the structures that VASP relaxed: the perfect cell's and the defect's at charges of +1, 0 and −1. The elements' energies are our DFT code's too, as the chemical potentials are. The structures, the spins and the orbitals that decide which states count are VASP's. So are r²SCAN's own gap and band edges above.", "The level (+1/−1) takes more than one electron at once (negative U), and there the charge 0 lies 0.56 eV higher.", "At a charge of +1, it has 2 F at 1.12 to 1.18 Å. At a charge of −1, it has 1 Ge at 1.50 Å and 1 F at 1.63 Å, and one F atom has moved 1.0 Å away from it.", "H₂ is taken as no richer than at 1000 K and 1 bar, and all else is at 0 K. Steam and hydrogen's other gaseous compounds are counted only as solids at 0 K, so in a crystal that hydrogen reduces easily the true formation energy is higher. With the Fermi level less than 3.52 eV above the valence-band top its energy is below zero, so it would form until it had pushed the Fermi level back."]}, "run_times": {"this_property": ["Our DFT code, r²SCAN single point (9 atoms, 80 k-points): 5 s on 4 vCPUs (AMD EPYC).", "Our DFT code, HSE06 single point with band energies (9 atoms, 48 k-points, bands at 2 k-points): 18 s on 16 vCPUs (AMD EPYC).", "Our DFT code, r²SCAN single point with band energies (9 atoms, 175 k-points, bands at 4 k-points): 7 s on 4 vCPUs (AMD EPYC).", "Our DFT code, r²SCAN DFPT Γ-point phonons, permittivity and Born charges with their ground state (9 atoms, 80 k-points, further k-points of its own for the field's response): 13 s on 16 vCPUs (AMD EPYC).", "pydefect, finite-size charge corrections, 11 runs: 2 s each on 4 vCPUs (Intel Xeon), summing to 22 s.", "Our DFT code, r²SCAN single point, 4 runs (1 k-point): from 17 s (55 atoms, charged cell) to 31 s (55 atoms, spin-polarised) on 4 vCPUs (Intel Xeon), summing to 83 s.", "Its runs, timed or not, include those on the perfect crystal, and any on an element, but not those behind its hull of competing phases."]}}